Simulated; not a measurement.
{"formula": "As2Se3", "space_group": "C2/m", "property": "surface energy and band edges", "of": {"face": "(0 0 1)", "termination": "As, with Se at 0.93 Å beneath it as cut"}, "method": {"name": "r²SCAN+rVV10 on a slab, with HSE06 for the band edges that are marked so", "program": "dft", "known_error": "In our tests on ten faces, ionisation energies were on average 0.4 eV off in HSE06 and 0.8 in r²SCAN, and up to 1.1 and 1.7 too low (MgO), and seven faces' affinities 0.3 and 0.4 eV off on average, and up to 0.9 and 1.2; the surface energy is untested."}, "notes": ["The band edges are the crystal's own, and leave out the face's states in the gap.", "Layers, chains or molecules can stay where the learned potential left them, with forces under the limit, so the outer atoms' moves are unsure.", "The cut breaks no bond between nearest neighbours.", "The slab is bare and stoichiometric. A learned potential (PET-OMat) chose its cut and starting positions, from which r²SCAN+rVV10 relaxed it, with its middle held. A reconstruction may have been missed.", "The remaining notes are on the crystal's structure and ground state.", "The measured crystal that matches it was made under high pressure, and may be only metastable at normal pressure.", "A real form can lie above another if it is made at high pressure or temperature. DFT can also misrank two forms, as r²SCAN puts rutile above anatase, and hcp Co above bcc."], "caution": "The crystal's structure or ground state is in some doubt; see the notes after the results.", "structure": {"cell": {"a": 13.679, "b": 3.734, "c": 9.503, "beta": 94.74}, "sites": [["As", "4i", 0.1154, 0, 0.4328], ["As", "4i", 0.2955, 0, 0.8623], ["Se", "4i", 0.1309, 0, 0.9661], ["Se", "4i", 0.2728, 0, 0.3346], ["Se", "4i", 0.4665, 0, 0.7111]], "relaxed_in": "r²SCAN+rVV10", "starting_structure": "a measured one from the Crystallography Open Database", "slab": {"atoms": 30, "thickness_A": 28.4, "surface_cell": {"a": 3.73, "b": 7.09, "gamma": 105.3}}}, "values": {"surface_energy_J_per_m2": 0.27, "ionisation_energy_eV": 4.92, "electron_affinity_eV": 4.15, "ionisation_energy_hse06_eV": 5.04, "electron_affinity_hse06_eV": 3.98, "gap_at_face_eV": 0.63, "empty_surface_states_below_conduction_bottom_eV": 0.13, "tensile_surface_stress_averaged_over_directions_N_per_m": 0.2, "outer_atoms_move_out_from_slab_middle_A": {"As": -0.12}}, "ground_state": {"method": "r²SCAN+rVV10", "program": "dft", "energy_above_hull_meV_per_atom": 14, "magnetic_order": "none"}, "notes_on_the_results": {"notes": ["The remaining notes are on the crystal's structure and ground state.", "The crystal lies 14 meV per atom above another structure of this formula, a measured one (COD 9011471) in space group P2_1/c, whose strongest bonds, judged by their lengths, form layers.", "At its size, the gap in r²SCAN+rVV10 is typically 20 to 40% too narrow, by our tests, and can be under half the real one."]}, "run_times": {"this_property": ["The learned potential PET-OMat, first guess at the structure, which DFT may not use (10 atoms): 5 s on 4 vCPUs (AMD EPYC).", "The learned potential PET-OMat, screening and relaxations of candidate slabs, 3 runs (at most 128 atoms): from 30 s (1 face) to 2.6 min (16 faces) on 16 vCPUs, summing to 4.2 min.", "r²SCAN+rVV10 relaxation in a fixed cell (20 atoms, 18 k-points, cell with vacuum, 6 steps): 89 s on 4 vCPUs (Intel Xeon Platinum 8488C).", "r²SCAN+rVV10 relaxation in a fixed cell, 5 runs (cell with vacuum): from 20 s (30 atoms, 36 k-points, 2 steps) to 41 s (40 atoms, 12 k-points, 5 steps) on 16 vCPUs, summing to 2.6 min.", "r²SCAN+rVV10 single point, 6 runs: from 11 s (10 atoms, 120 k-points) to 31 s (20 atoms, 24 k-points, cell with vacuum) on 4 vCPUs, summing to 2.0 min.", "r²SCAN+rVV10 single point, 6 runs (cell with vacuum): from 14 s (30 atoms, 10 k-points) to 38 s (40 atoms, 24 k-points) on 16 vCPUs (AMD EPYC), summing to 2.3 min.", "r²SCAN+rVV10 single point with band energies, 3 runs (cell with vacuum): from 40 s (30 atoms, 24 k-points, bands at 21 k-points) to 67 s (40 atoms, 24 k-points, bands at 26 k-points) on 16 vCPUs (AMD EPYC), summing to 2.5 min.", "r²SCAN+rVV10 single point with band energies, 2 runs (10 atoms, bands at 1 k-point): 11 s (81 k-points) and 15 s (96 k-points) on 4 vCPUs (AMD EPYC).", "HSE06 single point with band energies (10 atoms, 81 k-points, bands at 9 k-points): 89 s on 16 vCPUs (Intel Xeon).", "HSE06 single point, 3 runs (cell with vacuum): from 5.0 min (20 atoms, 10 k-points) to 44 min (30 atoms, 10 k-points) on 16 vCPUs (AMD EPYC), summing to 55 min.", "Together these used 18 vCPU-hours.", "These runs were for 3 cuts of its faces together."]}}